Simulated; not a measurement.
{"defect": "interstitial O", "place": "2.0 Å from the electrode's outer plane at interface 1", "stack": "amorphous SiO₂ between TaN(001) electrodes with 4.0 more O per nm²", "series": ["Interstitial O, in a stack of amorphous SiO₂ between TaN(001) electrodes with 4.0 more O per nm², by its depth", "Interstitial O at the interface, for amorphous SiO₂ between electrodes, by the electrode", "Interstitials at interface 1, in a stack of amorphous SiO₂ between TaN(001) electrodes with 4.0 more O per nm², by the element"], "model": "The clean cell has 281 atoms and an area of 126 Å², with sides of 11.2 and 11.2 Å. It repeats the electrode and the oxide with no vacuum, so it's a shorted capacitor with two interfaces, whose outer planes of metal are 19.9 Å apart. The electrode is 5 atomic planes of stoichiometric rock-salt TaN(001). It has r²SCAN's lattice. The oxide has 5 O atoms beyond its formula for each interface. The learned potential PET-MAD melted the oxide and cooled it over 19 ps to its bulk's density, with springs that kept the electrode whole, the silica fully bonded and the layers from mixing. r²SCAN took the lowest of 3 such stacks, tried 28 local disturbances on it (none of the last round lowered it by over 0.06 eV), and relaxed its atoms and period. It is one model, and a real interface has many structures. A barrier comes from a straight line through the oxide's inner potentials, extended towards the metal, though in a glass they can bend. ", "method": "Plane-wave PAW DFT, with waves that fade out about a cutoff of 510 eV and end at 561, a shifted 2×2×1 k-mesh and 0.2 eV of Gaussian smearing, extrapolated to none. The meta-GGA r²SCAN relaxed all the atoms. The screened hybrid HSE06, the meta-GGA LAK and the GGA PBEsol are single points on its structures. Each functional's last run had a search for lower electronic states, and a free spin unless a note says otherwise. A hybrid gives the oxide the widest gap of these, and is the least suited to the metal. The learned potential PET-MAD tried it in 14 voids of this region, and relaxed 28 more starts around the best. r²SCAN relaxed 3 of the resulting forms. Before r²SCAN's lowest form was chosen, another learned potential relaxed 64 distortions of the best so far, and r²SCAN relaxed 1 of the new forms that it gave. The lattice is the clean stack's. Every formation energy includes r²SCAN's step to a 4×4×1 mesh, which is +0.05 eV. The oxide's band edges are its bulk's in the same functional, lined up by the potential at its inner atoms. A glass's lie in the tails of its bands. The cell is neutral, so any charge on the defect comes from the electrodes, whose Fermi level sets it. Every value is for this cell's 8.0 × 10¹³ defects per cm², with no correction to a lone defect. Inside the oxide that density favours smaller charges, lowers a positive defect's levels and raises a negative one's. No value has vibrations or temperature.", "known_errors": "Against 10 measured barriers for electrons, in stacks with stoichiometric interfaces, HSE06 was 1.34 eV off on average (42% of their size), mostly too low. That failed our check, as it did no better between like cases than predicting no change. Against 8 measured barriers for electrons, in stacks with oxidised interfaces, HSE06 was 0.80 eV off on average (25% of their size), mostly too low. That failed our check, as it did no better between like cases than predicting no change. A defect's shift of the barrier had the measured sign in 9 of 9 cases in HSE06, as a median over sites, though 7 of those medians were under 0.1 eV. No formation energy or size of a shift was checked. Where this model's barriers differ from a real gate's, a defect inside the oxide can take another charge there, and its energy differs by about its charge times that. In r²SCAN, doubling the cell's area (at one k-point) lowered the formation energies of charged defects inside the oxide by 0.07 to 0.21 eV in HfO₂ (four cases, averaging 3.5% of their mean size) and by 0.4 to 0.5 eV in SiO₂ (three, 23%). It moved two in amorphous Al₂O₃ by −0.1 and +0.7 eV, the second of which had rebuilt the small cell's glass, and two at an interface by up to 0.06 eV. A harder search, from other random starts, agreed within 0.02 eV in 22 of 23 sampled cases, and lowered one O vacancy in a glass by 1.4 eV (23%). Both used only PET-MAD. Further starts from another learned potential lowered 5 of 50 cases by over 0.1 eV, by a median of 0.4 eV (19%) and up to 4.8, and the method says whether this case had those. No search annealed, so a lower form can still be missed, above all in a glass.", "notes": ["In r²SCAN the bonding also changed over 5 Å from the defect (Ta117–O272), which is particular to this model, and the bands' shifts include that dipole.", "The barrier's shift is this form's, and not the defect's in general. In r²SCAN another form, in which no atom has left its site, is 0.21 eV higher, and at this cell's density shifts it by +0.37 eV instead of +0.17."], "conventions": "A formation energy exchanges atoms with O₂ molecules. Edges and peaks count from the Fermi level, and the near atoms' places from the defect, with z rising through the oxide from interface 1 to 2. The barrier runs from the Fermi level to the oxide's conduction edge. The bands' shift fades towards a far electrode because the two are shorted. The barrier's shift follows that of the bands back to the nearer interface, and a positive one raises the electrode's effective work function. A peak is one in the density of Kohn–Sham states on the oxide's atoms near the defect, between −5 and +2.8 eV, and isn't a charge transition level. An orbital of both spins that lay wholly on those atoms would count as two states.", "formation_energy_eV": {"HSE06": -3.37, "LAK": -3.87, "r²SCAN": -3.7, "PBEsol": -3.46}, "electron_barrier_of_the_clean_interface_eV": {"HSE06": 3.34, "LAK": 2.73, "r²SCAN": 3.01, "PBEsol": 2.63}, "shift_of_that_barrier_eV": {"HSE06": 0.17, "LAK": 0.18, "r²SCAN": 0.17, "PBEsol": 0.15}, "agreement_of_the_functionals": {"formation_energy": "the same sign in all, with a spread of 0.50 eV, or 14% of its mean size", "shift_of_the_barrier": "the same sign in all, with a spread of 0.03 eV, or 18% of its mean size"}, "relaxed_structure": {"r²SCAN": {"bonds_angstrom": {"O282": {"Si161": 1.63, "Ta128": 1.91}}, "new_bonds_between_host_atoms_angstrom": {"Ta124–O219": 1.97}, "broken_bonds_angstrom": {"Ta117–O272": 3.06, "Si161–O219": 3.18}, "largest_move_of_a_host_atom_angstrom": {"within 5 Å": 1.61, "beyond": 0.56}, "near_atoms_angstrom": {"O282": [0.0, 0.0, 0.0], "Si161": [-1.17, 0.68, 0.92], "Ta128": [0.22, -0.12, -1.9], "O248": [-1.99, -0.54, 1.61], "O192": [-2.16, 1.5, -0.08], "O219": [1.57, 2.11, 0.17], "O136": [-0.72, 1.71, 2.1], "N127": [-1.95, -0.5, -2.13], "N121": [-0.2, 2.1, -2.05], "O199": [-1.67, -2.51, -0.12], "O138": [0.95, -2.35, 1.8], "N120": [2.4, 0.31, -1.98], "N108": [0.7, -2.3, -2.1], "O274": [2.75, -0.25, 1.63], "O218": [2.66, -1.98, -0.19], "Si253": [2.44, -1.8, 1.38], "Si238": [-2.73, -1.76, 0.86]}}}, "other_minima_without_the_electronic_search": {"r²SCAN": [{"eV_higher": 0.21, "bonded_to": "one Si and one Ta"}, {"eV_higher": 1.1, "bonded_to": "two Ta and one Si"}]}, "electrons": {"HSE06": {"oxide_edges_nearest_the_defect_in_the_clean_stack_eV": {"valence": -4.13, "conduction": 3.34}, "those_edges_as_the_layer_of_defects_shifts_them_eV": {"valence": -4.07, "conduction": 3.4}, "peaks_that_it_adds_in_that_gap": [{"eV": -3.84, "state": "filled", "states_on_the_near_atoms": 1.0, "mostly_on": ["O219", "O274", "O282"]}], "bader_electrons_gained_by_the_electrode": -1.0, "bader_charges": {"O282": -1.42, "Si161": 3.32, "Ta128": 2.35}, "their_changes_from_the_clean_stack": {"Si161": 0.0, "Ta128": 0.59}, "spin_on_the_near_atoms_muB": 0.0, "shift_of_the_oxide's_bands_eV_by_distance_from_that_interface": {"4 Å": 0.07, "8 Å": 0.11, "10 Å": 0.09, "13 Å": 0.05, "16 Å": 0.03}}, "LAK": {"oxide_edges_nearest_the_defect_in_the_clean_stack_eV": {"valence": -3.49, "conduction": 2.73}, "those_edges_as_the_layer_of_defects_shifts_them_eV": {"valence": -3.43, "conduction": 2.79}, "peaks_that_it_adds_in_that_gap": "none found", "bader_electrons_gained_by_the_electrode": -1.02, "bader_charges": {"O282": -1.44, "Si161": 3.37, "Ta128": 2.42}, "their_changes_from_the_clean_stack": {"Si161": 0.0, "Ta128": 0.62}, "spin_on_the_near_atoms_muB": 0.0, "shift_of_the_oxide's_bands_eV_by_distance_from_that_interface": {"4 Å": 0.07, "8 Å": 0.11, "10 Å": 0.09, "13 Å": 0.05, "16 Å": 0.03}}, "r²SCAN": {"oxide_edges_nearest_the_defect_in_the_clean_stack_eV": {"valence": -3.36, "conduction": 3.01}, "those_edges_as_the_layer_of_defects_shifts_them_eV": {"valence": -3.3, "conduction": 3.06}, "peaks_that_it_adds_in_that_gap": "none found", "bader_electrons_gained_by_the_electrode": -0.97, "bader_charges": {"O282": -1.41, "Si161": 3.34, "Ta128": 2.32}, "their_changes_from_the_clean_stack": {"Si161": 0.0, "Ta128": 0.58}, "spin_on_the_near_atoms_muB": 0.0, "shift_of_the_oxide's_bands_eV_by_distance_from_that_interface": {"4 Å": 0.06, "8 Å": 0.11, "10 Å": 0.09, "13 Å": 0.05, "16 Å": 0.03}}, "PBEsol": {"oxide_edges_nearest_the_defect_in_the_clean_stack_eV": {"valence": -3.0, "conduction": 2.63}, "those_edges_as_the_layer_of_defects_shifts_them_eV": {"valence": -2.96, "conduction": 2.67}, "peaks_that_it_adds_in_that_gap": "none found", "bader_electrons_gained_by_the_electrode": -0.93, "bader_charges": {"O282": -1.36, "Si161": 3.25, "Ta128": 2.2}, "their_changes_from_the_clean_stack": {"Si161": 0.0, "Ta128": 0.54}, "spin_on_the_near_atoms_muB": 0.0, "shift_of_the_oxide's_bands_eV_by_distance_from_that_interface": {"4 Å": 0.05, "8 Å": 0.1, "10 Å": 0.08, "13 Å": 0.05, "16 Å": 0.03}}}, "run_times": ["survey of an interstitial's places with the learned potential PET-MAD (282 atoms): 167 s on 16 vCPUs (AMD EPYC).", "search of the defect's forms with the learned potential PET-MAD (282 atoms): 594 s on 16 vCPUs (AMD EPYC).", "relaxation with r²SCAN, 6 runs (281 to 282 atoms): 135 to 1,092 s each on 16 vCPUs (AMD EPYC).", "single point with r²SCAN, 4 runs (281 to 282 atoms): 289 to 1,312 s each on 32 vCPUs (AMD EPYC).", "relaxations with a learned potential, and not DFT (282 atoms): 13 s on one shared H100.", "single point with HSE06, 2 runs (281 to 282 atoms): 192 to 212 s each on one H200.", "single point with LAK, 2 runs (281 to 282 atoms): 858 to 1,720 s each on 32 vCPUs (AMD EPYC).", "single point with PBEsol, 2 runs (281 to 282 atoms): 390 to 928 s each on 32 vCPUs (AMD EPYC)."]}